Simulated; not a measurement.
{"title": "Co-reactant's ligand exchange, on α-cristobalite SiO₂(101) with 4.9 single silanols per nm²: first Si(NCO)₄ binds at O–H and loses NCO as HNCO; and in this step H₂O replaces the grafted group's NCO with OH, releasing HNCO", "sort": "co-reactant's ligand exchange", "process": "Steps of this sort occur in a co-reactant's half-cycle of atomic layer deposition. These molecules and this surface are one of many combinations that were calculated for comparison, and need not be a working process.", "equation": "O–Si(NCO)₃* + H₂O → O–Si(NCO)₂(OH)* + HNCO", "notation": "A star marks what is bound to the surface. The atoms before a grafted atom count the surface's hydrogens that its ligands have taken, and it may be bonded to more. NCO is isocyanato.", "surface": "α-cristobalite SiO₂(101) with 4.9 single silanols per nm², carrying the product of O–H* + Si(NCO)₄ → O–Si(NCO)₃* + HNCO. Its Si atom is bonded to one O of the face's own", "molecules": ["Si(NCO)₄, tetrakis(isocyanato)silane", "H₂O, water", "HNCO, isocyanic acid"], "series": [{"series": "on several surfaces: first Si(NCO)₄ binds at X–H and loses NCO as HNCO; and in this step H₂O replaces the grafted group's NCO with OH, releasing HNCO", "what_changes": "the surface", "here": "α-cristobalite SiO₂(101) with 4.9 single silanols per nm²"}, {"series": "on α-cristobalite SiO₂(101) with 4.9 single silanols per nm²: first SiL₄ binds at O–H and loses L as HL; and in this step H₂O replaces the grafted group's L with OH, releasing HL", "what_changes": "the ligand L", "here": "NCO"}, {"series": "on α-cristobalite SiO₂(101) with 4.9 single silanols per nm²: first Si(NCO)₄ binds at O–H and loses NCO as HNCO; and in this step HY replaces the grafted group's NCO with Y, releasing HNCO", "what_changes": "the molecule HY", "here": "H₂O"}, {"series": "on α-cristobalite SiO₂(101) with 4.9 single silanols per nm²: first Si(NCO)₄ binds at O–H and loses NCO as HNCO; and in this step H₂O replaces the grafted group's NCO with OH, releasing HNCO, with or without a helper, whose own adsorption counts in energies from the gas", "what_changes": "the helping molecule", "here": "none"}], "method": {"slab": "The slab was cut from the bulk crystal, with two sheets of tetrahedra. Its lowest layers are held at the bulk's places, and their cut bonds are capped with H. Its top was annealed with the learned potential PET-MAD-S 1.6, and r²SCAN+rVV10 then chose among several forms. The cell has r²SCAN+rVV10's own lattice constants. For this record DFT relaxed all but the 40 held atoms of the slab's 121 (Si₃₃C₃H₁₅N₃O₆₇), in a periodic cell of 12.86 by 12.86 Å at 99° (1.63 nm²) that is 25 Å high. Any DFT that went into making the slab beforehand, as for its lattice constants, was done in our DFT code, another plane-wave PAW code.", "dft": "Plane-wave PAW DFT in VASP 6.6.1, with a cutoff of 500 eV, the Γ point alone, Gaussian smearing of 0.01 eV and a dipole correction. Each gas is one molecule in a box, at the same cutoff. The PAW datasets are VASP's C_GW_new, H_GW, N_GW_new, O_GW_new and Si, whose projectors are applied in real space on slabs. Structures were converged on r²SCAN+rVV10's own forces, to 0.03 eV/Å unless a doubt says otherwise, by our optimiser, in which a learned potential only chooses the next point. Each energy is then a single point from a fresh start, with its total moment held at a whole number. Where a closed shell on a slab had orbitals that polarise easily, or a narrow gap, a start with opposed moments was tried too, and a triplet if that won, if the gap was narrow or, in r²SCAN+rVV10, if one atom had filled and empty levels close together. A molecule with a small gap was tried at other total moments. Other methods began from r²SCAN+rVV10's moments, and on a slab kept an open shell's total. The lowest state is given, and that search can miss a lower one. The values in HSE06-D3(BJ), rev-vdW-DF2 and RPBE are such single points on r²SCAN+rVV10's structures, and not those methods' own minima or saddles. RPBE has no dispersion term, so can put a state that dispersion binds, as it does a large adsorbed molecule, far too high. Short launches in RPBE start each run, seed its spins, and print the charges of r²SCAN+rVV10's orbitals, which they then hold still. Their energies and forces, of which VASP can warn, aren't used.", "search": "Paths were searched with the potential PET-MAD (PET-MAD-S 1.6, learned from r²SCAN without spin), with D3(BJ) added. From 9 choices of reacting atoms it relaxed 224 poses with the bonds half made, tried to climb from 32 of them to saddles, and drove the bonds from 20 other starts, and found 41 paths, repeats included. The choices were of these sorts: at the grafted Si, with the molecule's hydrogen going straight to the NCO; at the grafted Si, with the molecule's proton passed on by an OH bonded to one Si. A second learned potential made 182 further searches for saddles and relaxed 200 poses of the adsorbed gas. 5 of the lowest paths were then tried in DFT. The record gives one that runs downhill from the gas if there is one, and otherwise the lowest, preferring those without side reactions. Each saddle has a negative curvature in DFT, and was followed down on both sides. A lower path, or another reaction altogether, may exist. Any barrier between the gas and the path's start wasn't searched for in DFT.", "zero_point_terms": "They are harmonic, from the vibrations of 13 atoms at and around the reacting bonds, with all the others held. Each is for r²SCAN+rVV10's own states, and needn't suit a method whose value is between others. DFT's are from central differences of 0.03 Å, which soften the turning of an X–H, so that a free H₂'s or HF's reads up to about 200i cm⁻¹. "}, "known_errors": ["This sort of step missed our check against measurements. Against 4 measured apparent activation energies, of silanes with silica's OH and of water with Al–CH₃, with zero-point terms added, r²SCAN+rVV10 was off by 0.27 eV on average (31% of their mean size), and too low in 2. On the same structures the error was 0.26 eV (30%) in HSE06-D3(BJ), 0.28 eV (33%) in rev-vdW-DF2, 0.48 eV (56%) in RPBE. Of 5 differences over 0.3 eV between those cases, r²SCAN+rVV10 had the right sign in 3, and was off by 0.45 eV (55%) on average. One reference was measured in supercritical CO₂, and one is our slope through two measured rates. No barrier of a metal precursor, or on a nitride, was checked. As a rough test of energies, one molecule's ligand exchanges in r²SCAN+rVV10 released this share of a whole cycle's measured heat, which includes the film's condensation: 72% for Al₂O₃. These checks, and any counts of repeated searches, are from calculations in our DFT code, another code. On our DFT code's structures for 81 cases, VASP's barriers and energies differed from that code's by a mean 0.016 eV in r²SCAN+rVV10 (1.4% of their mean size), by 0.009 eV or less in HSE06-D3(BJ) and RPBE (under 1%), and by 0.031 eV in rev-vdW-DF2 (3%). In the 38 quickest of 64 cases that were repeated whole, r²SCAN+rVV10's values differed by a median 0.013 eV (1%). But three of those searches ended with another path or site, and had values up to fourfold, or 1.5 eV, apart.", "In 97 random steps of this kind, searched with one potential, a second search with twice the tries found a path more than 0.1 eV lower, or one with no barrier, in 16, where barriers averaged 0.9 eV. Three slower ones hadn't ended, and neither search can find a mechanism that wasn't among its routes.", "In our DFT code, a finer k-mesh moved barriers and reaction energies by under 0.01 eV on average (under 1%), and by 0.17 eV at most.", "Energies are electronic ones, extrapolated to no smearing, with no zero-point, thermal or entropy terms and no spin–orbit coupling. They hold for this slab and coverage, and the slab's size wasn't varied for this case."], "reacting_bonds": {"site_and_mechanism": "at the grafted Si, with the molecule's proton passed on by an OH bonded to one Si", "bonds_to_form": ["Si112–O122", "H123–O104", "H108–N118"], "bonds_to_break": ["O122–H123", "O104–H108", "Si112–N118"]}, "outcome": "One saddle was found on the path.", "values": [{"quantity": "barrier", "definition": "The energy of the saddle less that of the adsorbed complex. The path itself starts 0.23 eV above the latter, and no barrier between those two was calculated.", "eV": {"r²SCAN+rVV10": 0.97, "HSE06-D3(BJ)": 1.12, "rev-vdW-DF2": 0.98, "RPBE": 1.31}, "agreement": "The slab's 3 methods with dispersion span 0.15 eV, or 15% of r²SCAN+rVV10's value.", "zero_point_term_to_add_eV": {"r²SCAN+rVV10": -0.1}}, {"quantity": "saddle's energy from the gas", "definition": "The energy of the saddle less that of the reactants apart. It's negative where the saddle lies below the gas's level.", "eV": {"r²SCAN+rVV10": 0.21, "HSE06-D3(BJ)": 0.38, "rev-vdW-DF2": 0.27, "RPBE": 0.92}, "agreement": "The slab's 3 methods with dispersion agree on the sign, and span 0.17 eV, or 81% of r²SCAN+rVV10's value. RPBE, without dispersion, has the same sign as r²SCAN+rVV10.", "zero_point_term_to_add_eV": {"r²SCAN+rVV10": 0.02}}, {"quantity": "reverse barrier", "definition": "The energy of the saddle less that of the path's end.", "eV": {"r²SCAN+rVV10": 1.01, "HSE06-D3(BJ)": 1.11, "rev-vdW-DF2": 1.0, "RPBE": 1.39}, "agreement": "The slab's 3 methods with dispersion span 0.11 eV, or 11% of r²SCAN+rVV10's value.", "zero_point_term_to_add_eV": {"r²SCAN+rVV10": -0.08}}, {"quantity": "adsorption energy", "definition": "The energy of the adsorbed complex less that of the reactants apart. It's negative where the gas binds, before it reacts. Only places near the reacting sites were searched.", "eV": {"r²SCAN+rVV10": -0.76, "HSE06-D3(BJ)": -0.74, "rev-vdW-DF2": -0.71, "RPBE": -0.39}, "agreement": "The slab's 3 methods with dispersion agree on the sign, and span 0.05 eV, or 7% of r²SCAN+rVV10's value. RPBE, without dispersion, has the same sign as r²SCAN+rVV10.", "zero_point_term_to_add_eV": {"r²SCAN+rVV10": 0.11}}, {"quantity": "reaction energy", "definition": "The energy of the products apart less that of the reactants apart. It's negative where the step releases energy. The surface after was relaxed from this path's end, and may not be in its lowest form.", "eV": {"r²SCAN+rVV10": -0.29, "HSE06-D3(BJ)": -0.23, "rev-vdW-DF2": -0.28, "RPBE": -0.4}, "agreement": "The slab's 3 methods with dispersion agree on the sign, and span 0.06 eV, or 21% of r²SCAN+rVV10's value. RPBE, without dispersion, has the same sign as r²SCAN+rVV10.", "zero_point_term_to_add_eV": {"r²SCAN+rVV10": 0.03}}, {"quantity": "reaction energy to the lowest product found", "definition": "The same equation's energy, to the lowest product of a separate search over sites and conformers, which a learned potential proposed and DFT relaxed. No path to that product was calculated. This case's series take this value. Its route or site, before it relaxed: at the grafted Si, with the molecule's hydrogen going straight to the NCO. In it Si112 is bonded to O98, O122, N121 and N118; O122 is bonded to H124 and Si112.", "eV": {"r²SCAN+rVV10": -0.42, "HSE06-D3(BJ)": -0.34, "rev-vdW-DF2": -0.4, "RPBE": -0.47}, "agreement": "The slab's 3 methods with dispersion agree on the sign, and span 0.08 eV, or 19% of r²SCAN+rVV10's value. RPBE, without dispersion, has the same sign as r²SCAN+rVV10."}, {"quantity": "reaction energy before anything leaves", "definition": "The energy of the path's end less that of the reactants apart.", "eV": {"r²SCAN+rVV10": -0.8, "HSE06-D3(BJ)": -0.72, "rev-vdW-DF2": -0.73, "RPBE": -0.47}, "agreement": "The slab's 3 methods with dispersion agree on the sign, and span 0.08 eV, or 10% of r²SCAN+rVV10's value. RPBE, without dispersion, has the same sign as r²SCAN+rVV10.", "zero_point_term_to_add_eV": {"r²SCAN+rVV10": 0.09}}, {"quantity": "desorption energy of what leaves", "definition": "The energy of the products apart less that of the path's end. It includes the surface's relaxation afterwards, and no barrier to it was searched for.", "eV": {"r²SCAN+rVV10": 0.51, "HSE06-D3(BJ)": 0.5, "rev-vdW-DF2": 0.44, "RPBE": 0.07}, "agreement": "The slab's 3 methods with dispersion agree on the sign, and span 0.07 eV, or 14% of r²SCAN+rVV10's value. RPBE, without dispersion, has the same sign as r²SCAN+rVV10.", "zero_point_term_to_add_eV": {"r²SCAN+rVV10": -0.06}}], "rate_constants": {"about": "log₁₀ of rates in s⁻¹ over one saddle at one site, by harmonic transition-state theory. Each takes its method's energies, and r²SCAN+rVV10's quantum vibrations of the atoms that the zero-point terms cover, with those under 50 cm⁻¹ raised to that. The spread is that of the methods with dispersion. It isn't the whole error, since tunnelling, other paths, anharmonic motion and the other atoms' entropy are left out. None is given where a barrier is too low for the theory, or from a molecule that the method binds by under 3kT. They haven't been checked against measurements, and aren't rates of growth or etching.", "tables": [{"of": "From the gas over the saddle. It's for a free site and an ideal gas at 1 Torr, and holds while adsorbed molecules mostly desorb again. None is given where they would mostly fill the site.", "rates": [{"celsius": 100, "log10_per_second": {"r²SCAN+rVV10": -1.6, "HSE06-D3(BJ)": -4.0, "rev-vdW-DF2": -2.4, "RPBE": -11.2}, "spread_in_decades": 2.4}, {"celsius": 200, "log10_per_second": {"r²SCAN+rVV10": -1.2, "HSE06-D3(BJ)": -3.1, "rev-vdW-DF2": -1.9, "RPBE": -8.8}, "spread_in_decades": 1.9}, {"celsius": 300, "log10_per_second": {"r²SCAN+rVV10": -0.9, "HSE06-D3(BJ)": -2.5, "rev-vdW-DF2": -1.5, "RPBE": -7.2}, "spread_in_decades": 1.6}, {"celsius": 400, "log10_per_second": {"r²SCAN+rVV10": -0.8, "HSE06-D3(BJ)": -2.1, "rev-vdW-DF2": -1.2, "RPBE": -6.1}, "spread_in_decades": 1.3}]}, {"of": "From the adsorbed complex over the saddle. The molecule can desorb instead, so this doesn't rank gases by how readily they react.", "rates": [{"celsius": 100, "log10_per_second": {"r²SCAN+rVV10": -0.1, "HSE06-D3(BJ)": -2.1, "rev-vdW-DF2": -0.2, "RPBE": -4.7}, "spread_in_decades": 2.0}, {"celsius": 200, "log10_per_second": {"r²SCAN+rVV10": 2.3, "HSE06-D3(BJ)": 0.7, "rev-vdW-DF2": 2.1, "RPBE": -1.4}, "spread_in_decades": 1.6}, {"celsius": 300, "log10_per_second": {"r²SCAN+rVV10": 3.8, "HSE06-D3(BJ)": 2.5, "rev-vdW-DF2": 3.7, "RPBE": 0.8}, "spread_in_decades": 1.3}, {"celsius": 400, "log10_per_second": {"r²SCAN+rVV10": 4.8, "HSE06-D3(BJ)": 3.7, "rev-vdW-DF2": 4.7, "RPBE": 2.3}, "spread_in_decades": 1.1}]}, {"of": "Backwards from the path's end over the saddle. The molecule can desorb instead, so this doesn't rank gases by how readily they react.", "rates": [{"celsius": 100, "log10_per_second": {"r²SCAN+rVV10": -1.1, "HSE06-D3(BJ)": -2.3, "rev-vdW-DF2": -0.9, "RPBE": null}, "spread_in_decades": 1.4}, {"celsius": 200, "log10_per_second": {"r²SCAN+rVV10": 1.5, "HSE06-D3(BJ)": 0.5, "rev-vdW-DF2": 1.7, "RPBE": null}, "spread_in_decades": 1.2}, {"celsius": 300, "log10_per_second": {"r²SCAN+rVV10": 3.2, "HSE06-D3(BJ)": 2.3, "rev-vdW-DF2": 3.3, "RPBE": null}, "spread_in_decades": 1.0}, {"celsius": 400, "log10_per_second": {"r²SCAN+rVV10": 4.3, "HSE06-D3(BJ)": 3.6, "rev-vdW-DF2": 4.5, "RPBE": null}, "spread_in_decades": 0.9}]}]}, "notes": ["HSE06-D3(BJ)'s exact exchange is on VASP's coarser grid (PRECFOCK = Fast). "], "states": {"about": "All of these are r²SCAN+rVV10's, unless a key names another method. An atom's number is its place in the cell, and a bonded neighbour is any atom within about 1.3 times the sum of the covalent radii, which at a saddle can be a mere contact. Energies count from the surface before the step, with any arriving gas far away. An imaginary wavenumber is from DFT's curvature along a direction that the optimiser's model gave, so its size is roughly a lower limit. Stiff vibrations are the harmonic ones above 1300 cm⁻¹, of the atoms around the reacting bonds alone. A slab's gap and edges are those of the whole thin slab at its k-points, surface states and underside included, so they aren't the material's own. Where a molecule has no bound empty level, its LUMO is a state of its box. The dipole is the whole cell's, and is positive where its positive end is on top. Bader's charges are from VASP's smooth valence density, in basins that critic2 found, and in tests lay up to 0.23 e from those of our DFT code (about 6% of Si's, and 10% of H's). ", "in_order": [{"state": "the surface before the step", "is": "a minimum", "lengths_Å": {"H108–N118": 3.89, "O104–H108": 0.97, "Si112–N118": 1.7}, "stiff_vibrations_per_cm": [1480, 1484, 1542, 2381, 3751], "bonded_neighbours_Å": {"O104": "H108 0.97, Si81 1.62", "H108": "O104 0.97", "Si112": "O98 1.60, N115 1.67, N118 1.70, N121 1.70", "N118": "C117 1.19, Si112 1.70"}, "bader_charges_e": {"O104": -1.48, "H108": 0.68, "Si112": 3.21, "N118": -1.73}, "gap_eV": {"r²SCAN+rVV10": 6.34, "HSE06-D3(BJ)": 7.24}, "band_edges_from_the_vacuum_eV": {"r²SCAN+rVV10": {"highest_filled": -7.89, "lowest_empty": -1.54}, "HSE06-D3(BJ)": {"highest_filled": -8.6, "lowest_empty": -1.36}}, "dipole_e_Å": -0.01}, {"state": "the arriving gas", "is": "a molecule of H₂O", "lengths_Å": {"O122–H123": 0.96}, "stiff_vibrations_per_cm": [1629, 3778, 3882], "bonded_neighbours_Å": {"O122": "H123 0.96, H124 0.96", "H123": "O122 0.96"}, "bader_charges_e": {"O122": -1.25, "H123": 0.62}, "homo_lumo_gap_eV": {"r²SCAN+rVV10": 7.19, "HSE06-D3(BJ)": 7.95}}, {"state": "the adsorbed complex", "is": "a minimum off the path, the lowest that was found with the gas whole, which may lie at another site", "energy_eV": -0.76, "lengths_Å": {"O122–H123": 0.99, "H123–O100": 1.7, "O122–H111": 1.81}, "stiff_vibrations_per_cm": [1481, 1484, 1551, 1653, 2381, 3315, 3743, 3814], "bonded_neighbours_Å": {"O100": "H103 0.97, Si76 1.64", "H111": "O107 0.98", "O122": "H124 0.96, H123 0.99", "H123": "O122 0.99"}, "bader_charges_e": {"O100": -1.48, "H111": 0.68, "O122": -1.32, "H123": 0.68, "sum over the atoms from the gas": 0.02}, "gap_eV": {"r²SCAN+rVV10": 6.4, "HSE06-D3(BJ)": 7.23}, "dipole_e_Å": 0.25}, {"state": "the path's start", "is": "a minimum", "energy_eV": -0.54, "lengths_Å": {"Si112–O122": 1.95, "H123–O104": 1.8, "H108–N118": 3.29, "O122–H123": 0.99, "O104–H108": 0.97, "Si112–N118": 1.73}}, {"state": "the saddle", "is": "a saddle", "energy_eV": 0.21, "lengths_Å": {"Si112–O122": 1.69, "H123–O104": 1.09, "H108–N118": 1.44, "O122–H123": 1.38, "O104–H108": 1.09, "Si112–N118": 1.95}, "angles_deg": {"H123–O122–Si112": 118, "N118–Si112–O122": 85, "O122–H123–O104": 159, "H108–O104–H123": 89, "O104–H108–N118": 150, "Si112–N118–H108": 111}, "imaginary_wavenumber_per_cm": 443, "stiff_vibrations_per_cm": [1383, 1421, 1466, 1549, 1678, 2201, 2342, 3467], "bonded_neighbours_Å": {"O104": "H123 1.09, H108 1.09, Si81 1.67", "H108": "O104 1.09", "Si112": "O98 1.63, O122 1.69, N121 1.72, N115 1.85, N118 1.95", "N118": "C117 1.21, Si112 1.95", "O122": "H124 0.98, Si112 1.69", "H123": "O104 1.09"}, "bader_charges_e": {"O104": -1.44, "H108": 0.66, "Si112": 3.22, "N118": -1.63, "O122": -1.44, "H123": 0.68}, "gap_eV": {"r²SCAN+rVV10": 5.85, "HSE06-D3(BJ)": 6.77}, "dipole_e_Å": -0.45}, {"state": "the path's end", "is": "a minimum", "energy_eV": -0.8, "lengths_Å": {"Si112–O122": 1.62, "H123–O104": 0.98, "H108–N118": 1.03, "O122–H123": 1.85, "O104–H108": 1.86, "Si112–N118": 5.33}, "stiff_vibrations_per_cm": [1322, 1487, 1517, 2320, 3260, 3485, 3528], "bonded_neighbours_Å": {"O104": "H123 0.98, Si81 1.63", "H108": "N118 1.03", "Si112": "O98 1.60, O122 1.62, N121 1.69, N115 1.71", "N118": "H108 1.03, C117 1.21", "O122": "H124 0.98, Si112 1.62", "H123": "O104 0.98"}, "bader_charges_e": {"O104": -1.49, "H108": 0.58, "Si112": 3.21, "N118": -1.47, "O122": -1.5, "H123": 0.69}, "gap_eV": {"r²SCAN+rVV10": 6.08, "HSE06-D3(BJ)": 7.0}, "dipole_e_Å": -0.09}, {"state": "the surface after the step", "is": "a minimum", "lengths_Å": {"Si112–O122": 1.62, "H123–O104": 0.97, "O122–H123": 1.95}, "stiff_vibrations_per_cm": [1506, 1538, 3477, 3627], "bonded_neighbours_Å": {"O104": "H123 0.97, Si81 1.61", "Si112": "O98 1.60, O122 1.62, N121 1.69, N115 1.70", "O122": "H124 0.98, Si112 1.62", "H123": "O104 0.97"}, "bader_charges_e": {"O104": -1.48, "Si112": 3.21, "O122": -1.48, "H123": 0.68}, "gap_eV": {"r²SCAN+rVV10": 6.4, "HSE06-D3(BJ)": 7.48}, "band_edges_from_the_vacuum_eV": {"r²SCAN+rVV10": {"highest_filled": -7.93, "lowest_empty": -1.53}, "HSE06-D3(BJ)": {"highest_filled": -8.85, "lowest_empty": -1.37}}, "dipole_e_Å": 0.04}, {"state": "the leaving gas", "is": "a molecule of CHNO", "lengths_Å": {"H108–N118": 1.01}, "stiff_vibrations_per_cm": [1330, 2338, 3648], "bonded_neighbours_Å": {"H108": "N118 1.01", "N118": "H108 1.01, C117 1.21"}, "bader_charges_e": {"H108": 0.53, "N118": -1.44}, "homo_lumo_gap_eV": {"r²SCAN+rVV10": 6.99, "HSE06-D3(BJ)": 7.8}}]}, "structures": {"about": "Positions in Å of the reacting groups and the atoms that hold them, with the vacuum along +z. The slab is periodic in its plane, so two bonded atoms may be printed a cell apart. The minima and saddles are r²SCAN+rVV10's.", "the path's start": "Si81 5.10 12.23 12.77; O98 1.38 11.33 13.66; O104 4.80 11.63 14.26; H108 5.14 10.75 14.46; Si112 1.19 11.08 15.26; N115 0.10 12.17 16.07; O116 3.42 8.03 16.18; C117 2.87 9.07 16.13; N118 2.37 10.16 16.12; N121 0.01 9.76 15.12; O122 2.48 12.53 15.50; H123 3.34 12.27 15.11; H124 2.17 13.35 15.05", "the saddle": "Si81 5.19 12.35 12.77; O98 1.11 11.02 13.90; O104 4.86 11.88 14.34; H108 4.32 10.96 14.58; Si112 1.67 11.46 15.37; N115 0.30 12.68 15.62; O116 3.41 8.04 15.94; C117 3.29 9.14 15.58; N118 3.21 10.28 15.18; N121 1.24 10.56 16.77; O122 2.81 12.72 15.35; H123 4.05 12.45 14.80; H124 2.44 13.60 15.16", "the path's end": "Si81 5.16 12.28 12.82; O98 1.23 11.18 13.72; O104 4.97 11.69 14.32; H108 6.18 10.64 15.27; Si112 1.56 11.37 15.28; N115 0.09 11.67 16.09; O116 5.49 8.18 16.94; C117 6.01 9.06 16.38; N118 6.67 9.93 15.84; N121 2.29 9.99 15.93; O122 2.60 12.60 15.51; H123 4.25 12.08 14.85; H124 2.28 13.45 15.16"}, "run_times": ["search for the lowest product with the learned potential PET-MAD and D3(BJ), 2 runs (124 to 125 atoms): 540 to 788 s each on 16 vCPUs (AMD EPYC).", "first guesses at the step's saddles with the learned potential PET-MAD and D3(BJ), 2 runs (124 to 125 atoms): 526 to 549 s each on 16 vCPUs (AMD EPYC).", "relaxations with a learned potential, and not DFT, 3 runs (120 to 124 atoms): 51 to 78 s each on one shared H100.", "checks of the proposed structures with the learned potential PET-MAD and D3(BJ), 3 runs (124 to 125 atoms): 70 to 852 s each on 8 vCPUs (AMD EPYC, Intel Xeon).", "r²SCAN+rVV10 relaxation in VASP, with the learned potential PET-MAD choosing the steps, 15 runs (112 to 124 atoms): 324 to 1,350 s each on 32 vCPUs (AMD EPYC, Intel Xeon).", "r²SCAN+rVV10 single point in VASP, after a rough start in RPBE, 18 runs (112 to 124 atoms): 289 to 1,517 s each on 32 vCPUs (AMD EPYC, Intel Xeon).", "r²SCAN+rVV10 relaxation of a molecule in VASP, with the learned potential PET-MAD choosing the steps, 4 runs (3 to 13 atoms): 92 to 3,559 s each on 8 vCPUs (AMD EPYC, Intel Xeon).", "r²SCAN+rVV10 single point of a molecule in VASP, after a rough start in RPBE, 3 runs (3 to 13 atoms): 86 to 254 s each on 8 vCPUs (Intel Xeon).", "search for the step's paths with the learned potential PET-MAD and D3(BJ) (124 atoms): 6,125 s on 16 vCPUs (AMD EPYC).", "searches for saddles and their ends with a learned potential, and not DFT, 3 runs (124 atoms): 52 to 582 s each on one shared H100.", "turning groups about their bonds, with no energies: 3 s on 4 vCPUs (AMD EPYC).", "r²SCAN+rVV10 search for saddles and their ends in VASP, with the learned potential PET-MAD choosing the steps (124 atoms): 7,223 s on 32 vCPUs (Intel Xeon).", "rev-vdW-DF2 single point in VASP, after a rough start in RPBE, 6 runs (120 to 124 atoms): 511 to 625 s each on 16 vCPUs (AMD EPYC, Intel Xeon).", "RPBE single point in VASP, after a rough start in RPBE, 6 runs (120 to 124 atoms): 444 to 524 s each on 16 vCPUs (AMD EPYC, Intel Xeon).", "HSE06-D3(BJ) single point in VASP, after a rough start in RPBE, 6 runs (120 to 124 atoms): 459 to 1,984 s each on 32 vCPUs (AMD EPYC, Intel Xeon).", "rev-vdW-DF2 single point of a molecule in VASP, after a rough start in RPBE, 2 runs (3 to 4 atoms): 31 to 38 s each on 8 vCPUs (AMD EPYC).", "RPBE single point of a molecule in VASP, after a rough start in RPBE, 2 runs (3 to 4 atoms): 17 to 22 s each on 8 vCPUs (AMD EPYC).", "HSE06-D3(BJ) single point of a molecule in VASP, after a rough start in RPBE, 2 runs (3 to 4 atoms): 25 to 35 s each on 8 vCPUs (AMD EPYC).", "r²SCAN+rVV10 force constants by finite differences in VASP, 5 runs (120 to 124 atoms): 4,850 to 12,274 s each on 32 vCPUs (AMD EPYC, Intel Xeon).", "r²SCAN+rVV10 force constants by finite differences in VASP, 2 runs (3 to 4 atoms): 363 to 692 s each on 8 vCPUs (AMD EPYC)."]}